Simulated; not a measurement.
{"formula": "LuPd", "space_group": "Pm-3m", "property": "relaxed structure and ground state", "method": {"name": "PBEsol", "program": "VASP 6.6.1", "in_general": "The crystal is relaxed with density functional theory in VASP, a plane-wave PAW code, using PBEsol, a GGA functional, with spin. DFT starts from a learned potential's guess (PET-MAD or PET-OMat) where that lies near the starting structure, and from the starting structure too where the guess goes far. A few collinear magnetic orders are tried wherever a moment survives, and the relaxation keeps the starting symmetry unless such an order lowers it. All this is at 0 K, for perfectly ordered crystals, without zero-point energy, spin–orbit coupling, a Hubbard U or long-range dispersion forces. VASP gives the energies, forces and stresses, and our own optimiser moves the atoms and the cell, with the stress corrected for the finite cutoff."}, "structure": {"cell": {"a": 3.394}, "sites": [["Lu", "1a", 0, 0, 0], ["Pd", "1b", 0.5, 0.5, 0.5]], "relaxed_in": "PBEsol", "starting_structure": "a measured one from the Crystallography Open Database", "before_relaxation": {"space_group": "Pm-3m", "cell": {"a": 3.422}, "sites": [["Lu", "1a", 0, 0, 0], ["Pd", "1b", 0.5, 0.5, 0.5]]}}, "values": {"volume_Å3_per_atom": 19.55, "density_g_per_cm3": 11.95, "formation_energy_eV_per_atom": -0.903, "band_gap_eV": 0.0, "magnetic_order": "none"}, "measured": ["Measured at an unlisted temperature: a = 3.422 Å (Walter and Wohlleben, Physical Review B 35, 3576, 1987; COD 1523057). The relaxed volume is 2.4% smaller."], "notes_on_the_results": {"notes": ["Relaxed LuPd: space group Pm-3m, 2 atoms in the primitive cell, 19.55 Å³ per atom, 11.95 g/cm³", "Neighbours: Lu has 8 Pd at 2.94 Å and 6 Lu at 3.39 Å. Pd has 8 Lu at 2.94 Å and 6 Pd at 3.39 Å.", "Formation energy: −0.903 eV per atom, from hcp Lu (space group P6_3/mmc) and fcc Pd (space group Fm-3m, ferromagnetic in PBEsol, unlike the real metal).", "Magnetism: no moments. No lower state came from starting with parallel spins.", "Band gap (PBEsol): none, so it is a metal. The density of states at the Fermi level, averaged over about 0.1 eV, is 0.56 per eV per atom."]}, "run_times": {"this_calculation": ["VASP, PBEsol single point, 3 runs (2 atoms, light settings): from 7 s (11×11×11 k-mesh) to 19 s (11×11×11 k-mesh, spin-polarised) on 16 vCPUs, summing to 41 s.", "The learned potential PET-OMat, finite-difference Hessian to precondition DFT's relaxation, 2 runs (2 atoms): 7 to 8 s each on 4 vCPUs (AMD EPYC).", "VASP, PBEsol relaxation, 2 runs (2 atoms, 3 steps): 20 s (1,372 k-points) and 29 s (2,916 k-points) on 16 vCPUs (AMD EPYC).", "VASP, PBEsol single point with band energies (2 atoms, 1,024 k-points, bands at 118 k-points): 13 s on 16 vCPUs (AMD EPYC).", "Together these used 28 vCPU-minutes."]}}